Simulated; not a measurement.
{"formula": "FrCu2BrCl2", "space_group": "P2_1/m", "property": "relaxed structure and formation energy", "method": {"name": "r²SCAN+rVV10", "program": "dft", "known_error": "On compounds with a large volume per atom in our tests, it missed measured formation enthalpies by 0.06 eV per atom and volumes by 1.7% on average."}, "notes": ["DFT took every step of the relaxation. No distortion of lower symmetry was looked for, except any that an order of spins or orbitals brings, so the crystal may be unstable against one.", "The values with spin–orbit coupling rest on a further run, with no atom moved. All the others leave it out.", "The hull is built from a list of measured and predicted phases of these elements, in the same method. Most of those were relaxed by a learned potential and then loosely by DFT, which in a few left the potential's cell as it was.", "A label such as Cl1 counts that element's sites, in the structure's order.", "Our list of phases has no other structure of this formula, so none was compared.", "Nearly all the compounds of Fr from which the hull is built are copies of like elements' compounds, so a missing competing phase is likelier than usual.", "r²SCAN binds monovalent Cu in halides too weakly against divalent Cu and the metal, by 0.3 to 0.5 eV for each Cu atom in our tests against measurement. So it makes the real CuCl, CuBr and CuI unstable, and halides with less Cu too stable.", "Francium has no stable isotope, so this crystal is radioactive.", "r²SCAN+rVV10 puts Cu's and Ag's filled d levels too high, so such a compound's gap is typically 1 to 2 eV too narrow, and can close."], "structure": {"cell": {"a": 7.575, "b": 5.806, "c": 7.485, "beta": 107.1}, "sites": [["Fr", "2e", 0.1619, 0.25, 0.3243], ["Cu", "4f", 0.3723, 0.4741, 0.845], ["Br", "2e", 0.658, 0.25, 0.8901], ["Cl", "2e", 0.1122, 0.25, 0.8082], ["Cl", "2e", 0.6581, 0.25, 0.3842]], "relaxed_in": "r²SCAN+rVV10", "before_relaxation": {"source": "a guess, made by putting other elements into another crystal's structure, with its cell estimated from like compounds, by learned potentials and a fit to DFT's volumes", "space_group": "P2_1/m", "cell": {"a": 7.777, "b": 5.707, "c": 7.804, "beta": 108.5}, "sites": [["Fr", "2e", 0.1646, 0.25, 0.3315], ["Cu", "4f", 0.3718, 0.5003, 0.8509], ["Br", "2e", 0.6522, 0.25, 0.8852], ["Cl", "2e", 0.1209, 0.25, 0.7967], ["Cl", "2e", 0.6503, 0.25, 0.3913]]}}, "values": {"formation_energy_eV_per_atom": -1.107, "energy_above_hull_meV_per_atom": 5, "band_gap_eV": 2.01, "gap_is_direct": true, "least_direct_gap_eV": 2.01, "density_g_per_cm3": 5.29, "volume_Å3_per_atom": 26.22, "magnetic_order": "none", "formation_energy_with_spin_orbit_eV_per_atom": -1.105, "band_gap_with_spin_orbit_eV": 1.99, "least_direct_gap_with_spin_orbit_eV": 1.99, "dimensions_of_bonding": 3, "is_polar": false, "nearest_neighbours_Å": {"Cu–Cl": 2.31, "Cu–Br": 2.46, "Fr–Cl": 3.54}, "neighbours": {"Fr": "8 Cl at 3.54 to 3.97 Å, 3 Br (2 at 3.76 and 1 at 4.22 Å) and 4 Cu (2 at 3.97 and 2 at 4.19 Å) [1 more Br at 4.76 Å]", "Cu": "2 Cl at 2.31 Å, 2 Br at 2.46 and 2.61 Å and 2 Cu at 2.57 and 2.60 Å [CuCl₂Br₂ tetrahedron, angles 97 to 119°]", "Br": "4 Cu (2 at 2.46 and 2 at 2.61 Å) and 3 Fr (2 at 3.76 and 1 at 4.22 Å)", "Cl1": "2 Cu at 2.31 Å (69° apart) and 4 Fr (2 at 3.54, 1 at 3.75 and 1 at 3.77 Å)", "Cl2": "2 Cu at 2.31 Å (88° apart) and 4 Fr (3 at 3.65 and 1 at 3.97 Å)"}, "lowest_mixture_of_other_formulas": [{"formula": "FrCuCl3", "space_group": "P6_122", "share_of_atoms": 0.556, "formation_energy_eV_per_atom": -1.452, "structure_is_by_analogy": true}, {"formula": "FrCu2Br4", "space_group": "I4/m", "share_of_atoms": 0.222, "formation_energy_eV_per_atom": -0.89, "structure_is_by_analogy": true}, {"formula": "Cu", "share_of_atoms": 0.143}, {"formula": "Fr3Cu2Br5", "space_group": "Pnma", "share_of_atoms": 0.079, "formation_energy_eV_per_atom": -1.348, "structure_is_by_analogy": true}], "energy_above_that_mixture_meV_per_atom": 5}, "notes_on_the_results": {"notes": ["Through its 2 Br and 2 Cl, Cu shares edges with 3 Cu, and corners with 2 Cu (Cu–Br–Cu 99°). That count leaves out Fr.", "The formation energy is relative to bcc Fr (a calculated form, as the solid has never been made), fcc Cu, solid Br₂ and Cl₂ molecules.", "The relaxed crystal is itself among the listed phases, one built by analogy with a form of CsCu₂BrCl₂.", "No moments survive from a start with parallel spins.", "The band gap is direct, at Γ."]}, "run_times": {"relaxation_and_ground_state": ["The learned potential PET-MAD, first guess at the structure, which DFT may not use (12 atoms): 12 s on 4 vCPUs (AMD EPYC).", "r²SCAN+rVV10 single point, 3 runs (12 atoms): from 33 s (24 k-points) to 2.0 min (36 k-points, spin-polarised) on 4 vCPUs (Intel Xeon), summing to 4.4 min.", "r²SCAN+rVV10 single point, 2 runs (12 atoms, 120 k-points): 21 to 28 s each on 16 vCPUs (Intel Xeon).", "r²SCAN+rVV10 relaxation, 3 runs (12 atoms): from 46 s (36 k-points, 8 steps) to 2.2 min (36 k-points, 15 steps) on 16 vCPUs, summing to 3.9 min.", "r²SCAN+rVV10 single point with band energies (12 atoms, 36 k-points, bands at 92 k-points): 24 s on 16 vCPUs (Intel Xeon).", "r²SCAN+rVV10 single point with band energies (12 atoms, 36 k-points, bands at 5 k-points): 39 s on 4 vCPUs (Intel Xeon).", "r²SCAN+rVV10+SOC single point with band energies (12 atoms, 24 k-points, bands at 11 k-points): 78 s on 16 vCPUs (Intel Xeon).", "Together these used 2.1 vCPU-hours."]}}